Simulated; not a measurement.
{"formula": "Cd5ZnO6", "space_group": "C2/m", "property": "infrared spectrum", "method": {"name": "r²SCAN, from the harmonic vibrations at Γ and the Born charges", "program": "dft", "known_error": "In our tests of r²SCAN on 200 measured infrared and Raman lines of 41 crystals, half of the frequencies were within 1.6% and nine in ten within 7%, soft ones worst, but no intensity was compared with a measurement."}, "notes": ["By symmetry, the optical modes are 7Ag + 8Bg, seen in Raman spectra alone; and 7Au + 11Bu, seen in infrared spectra alone.", "Only a few kinds of bond are examined in naming a mode's motion, so it may also stretch others.", "The lines are at their harmonic, transverse frequencies. Stability away from Γ wasn't calculated. Intensities are areas, averaged over directions and for a mole of the formula as it's written. A relative one has the largest as 100, and is null where symmetry forbids the line. Brackets give the direction of the field that is absorbed. Only the main shares of the kinetic energy are given.", "The remaining notes are on the crystal's structure and ground state.", "The gap of an oxide of Zn, Cd, In or tetravalent Sn in r²SCAN is often half the real one."], "caution": "Some of these results are doubtful; see the notes after them.", "structure": {"cell": {"a": 5.679, "b": 9.861, "c": 5.672, "beta": 109.41}, "sites": [["Cd", "2a", 0, 0, 0], ["Cd", "4g", 0, 0.334, 0], ["Cd", "4h", 0, 0.1668, 0.5], ["Zn", "2d", 0, 0.5, 0.5], ["O", "4i", 0.2675, 0, 0.7306], ["O", "8j", 0.2413, 0.3411, 0.7446]], "relaxed_in": "r²SCAN", "starting_structure": "a calculated one from the Alexandria database"}, "values": {"infrared_active_lines": 18, "strongest_line_cm-1": null}, "ground_state": {"method": "r²SCAN", "program": "dft", "energy_above_hull_meV_per_atom": 43, "magnetic_order": "none"}, "notes_on_the_results": {"notes": ["In r²SCAN the least direct gap is only 0.23 eV, under our limit of 0.3 eV, below which the response to a field may not be converged. So the spectrum's numbers are only as calculated, and none but the number of lines counts as a value.", "The second strongest line, at 219 cm⁻¹, is 83% as strong as the strongest, so a small error could make them change places.", "The Born charges, as means over directions and each element's atoms, are 2.43 for Cd, 2.50 for Zn and −2.44 for O.", "The highest longitudinal wave lies at 483 cm⁻¹."]}, "run_times": {"this_property": ["r²SCAN DFPT Γ-point phonons, permittivity and Born charges with their ground state (12 atoms, 294 k-points, further k-points of its own for the field's response): 3.2 min on 16 vCPUs (AMD EPYC)."]}}